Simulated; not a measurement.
{"formula": "HoB2C2", "space_group": "P4/mbm", "property": "Seebeck coefficient against doping and temperature", "of": {"carriers": "electrons"}, "method": {"name": "Boltzmann equation at a constant relaxation time, on HSE06's bands without spin–orbit coupling, as our own script fitted them to its levels and r²SCAN's", "program": "Our DFT code and BoltzTraP2 26.3.1", "known_error": "In our tests on five undoped semimetals at 300 K, it had the wrong sign in two, and missed the measured coefficients by 8 to 79 μV/K, while it gave another, Fe₂VAl, a false gap of about 1 eV. In later tests with our DFT code on ScAs and WSi₂, whose bands overlap by over 1 eV, it had the right signs, and missed their small coefficients by up to 7 μV/K. Our only test on a doped crystal whose bands overlap by over 0.1 eV in r²SCAN was Cu₃SbSe₄, which is really a semiconductor, and there it missed measured coefficients by up to 370 μV/K. Those tests were with spin–orbit coupling."}, "notes": ["Each mass is that of one parabolic band with as many electrons and the same conductivity or Seebeck coefficient. Those are of the electrons alone, and count the undoped crystal's own among them.", "The values without an axis are for grains of all orientations side by side.", "While one sign of carrier conducts, the coefficient depends on how the relaxation time changes with energy, and not on its length. The second set of values has scattering in proportion to the density of states, which in doped crystals missed measurements by more, nearly always falling short, and sometimes had the wrong sign. Among undoped semimetals it had the measured sign in CoSi, NbP, NbAs, TaAs and ScAs, but on r²SCAN's bands not in Fe₂VAl.", "Doping only moves the Fermi level in the static crystal's bands, which is crude at 10²¹ per cm³. Phonon drag and polarons are left out, and whether the crystal can be so doped or so heated isn't calculated.", "The remaining notes are on the crystal's structure and ground state.", "Ho is calculated as trivalent, with its 4f electrons held in the core, so their moment and levels are left out. Its PAW file is pslibrary's, regenerated with an added f projector that was set by agreement with VASP."], "caution": "Some of these results are doubtful; see the notes after them.", "values": {"net_doping_per_cm3": [1e+18, 1e+19, 1e+20, 1e+21], "seebeck_coefficient_microvolt_per_K": {"300 K": [-5, -5, -5, -4], "600 K": [-9, -9, -9, -8], "900 K": [-12, -12, -12, -11]}, "seebeck_coefficient_with_scattering_by_density_of_states_microvolt_per_K": {"300 K": [-3, -3, -4, -4], "600 K": [-3, -3, -3, -5], "900 K": [-1, -1, -2, -4]}, "seebeck_coefficient_by_axis_microvolt_per_K": {"a": {"300 K": [-1, -1, -1, -1], "600 K": [-3, -3, -3, -3], "900 K": [-4, -4, -4, -4]}, "c": {"300 K": [-11, -11, -11, -8], "600 K": [-22, -22, -21, -17], "900 K": [-28, -28, -28, -24]}}, "conductivity_over_relaxation_time_1e18_per_ohm_m_s": {"300 K": [630, 630, 630, 650], "600 K": [630, 630, 630, 650], "900 K": [620, 620, 630, 650]}, "conductivity_over_relaxation_time_by_axis_1e18_per_ohm_m_s": {"a": {"300 K": [630, 630, 630, 640], "600 K": [630, 630, 630, 640], "900 K": [630, 630, 630, 640]}, "c": {"300 K": [630, 630, 640, 690], "600 K": [620, 620, 630, 680], "900 K": [610, 610, 620, 670]}}, "undoped_seebeck_coefficient_microvolt_per_K": {"300 K": -5, "600 K": -9, "900 K": -12}, "undoped_seebeck_coefficient_with_scattering_by_density_of_states_microvolt_per_K": {"300 K": -3, "600 K": -3, "900 K": -1}, "undoped_seebeck_coefficient_by_axis_microvolt_per_K": {"a": {"300 K": -1, "600 K": -3, "900 K": -4}, "c": {"300 K": -11, "600 K": -22, "900 K": -28}}, "undoped_conductivity_over_relaxation_time_1e18_per_ohm_m_s": {"300 K": 630, "600 K": 630, "900 K": 620}, "undoped_conductivity_over_relaxation_time_by_axis_1e18_per_ohm_m_s": {"a": {"300 K": 630, "600 K": 630, "900 K": 630}, "c": {"300 K": 630, "600 K": 620, "900 K": 610}}, "undoped_carriers_of_each_sign_per_cm3": {"300 K": 3.5e+21, "600 K": 3.6e+21, "900 K": 3.6e+21}, "fermi_level_above_the_conduction_band_bottom_eV": {"300 K": [1.77, 1.77, 1.78, 1.84], "600 K": [1.77, 1.77, 1.78, 1.84], "900 K": [1.77, 1.77, 1.78, 1.84]}, "conductivity_mass_in_electron_masses": {"300 K": [0.28, 0.28, 0.28, 0.29], "600 K": [0.28, 0.28, 0.28, 0.3], "900 K": [0.29, 0.29, 0.29, 0.3]}, "seebeck_mass_in_electron_masses": {"300 K": [0.91, 0.91, 0.91, 0.84], "600 K": [0.89, 0.89, 0.89, 0.86], "900 K": [0.84, 0.84, 0.84, 0.84]}, "highest_power_factor_over_relaxation_time_1e10_W_per_m_K2_s": {"300 K": 1.4, "600 K": 5.2, "900 K": 9.2}, "doping_at_that_power_factor_per_cm3": {"300 K": 1e+17, "600 K": 1e+17, "900 K": 1e+17}, "seebeck_coefficient_at_that_power_factor_microvolt_per_K": {"300 K": -5, "600 K": -9, "900 K": -12}, "overlap_of_these_bands_eV": 2.72}, "structure": {"cell": {"a": 5.324, "c": 3.531}, "sites": [["Ho", "2a", 0, 0, 0], ["B", "4h", 0.1362, 0.6362, 0.5], ["C", "4h", 0.3377, 0.8377, 0.5]], "relaxed_in": "r²SCAN", "starting_structure": "a measured one from the Crystallography Open Database"}, "ground_state": {"method": "r²SCAN", "program": "our DFT code", "energy_above_hull_meV_per_atom": 0, "magnetic_order_without_4f_moments": "none"}, "notes_on_the_results": {"notes": ["The bands are r²SCAN's, corrected by a fit to HSE06's own levels at 64 k-points. Near the edges the fit misses a point that is left out of it by about 1 meV, on average.", "The bands have an overlap of 2.72 eV, against an overlap of 2.42 eV in r²SCAN. A narrow gap or an overlap can change much with the method, and these results with it. The 4f electrons of Ho are held in the core. That leaves out their moments, which would scatter the carriers, and their levels, which may lie in the gap and trap them.", "Within 0.3 eV of their bottom, the conduction bands have minima at R (2 valleys). Valleys with a barrier of under 15 meV between them count as one.", "These bands leave out spin–orbit coupling, which our DFT code can't give with the PAW files that we made to hold 4f in the core. It would change the coefficient wherever it splits or moves a band's edge. In VASP's r²SCAN, the bands have an overlap of 2.41 eV with it, and an overlap of 2.42 eV without.", "BoltzTraP2 interpolated the bands from 783 k-points that symmetry leaves distinct, and misses further points in and around the overlap by about 9 meV.", "If the real crystal has a gap, even HSE06 may leave it too narrow or closed, since the structure was relaxed without one, which can move the bonds that set it.", "The undoped crystal's own electrons and holes change the coefficient by 10 μV/K or more up to 10²⁰ per cm³ at 300 K, up to 10²¹ at 600 K and up to 10²¹ at 900 K, and the second set's often at heavier doping and lower temperature too. Those values hang on the overlap, and on giving electrons and holes the same relaxation time.", "The undoped values hang on the overlap, and the coefficient above all on the assumption that electrons and holes have the same relaxation time.", "The highest power factor is sought among the dopings of 10¹⁷ to 10²¹ per cm³ that give the coefficient the carriers' own sign, and leave the Fermi level within 0.5 eV of the overlap. At 300, 600 and 900 K it is still rising at one of those limits. At 300, 600 and 900 K its coefficient is under 100 μV/K in size, so the carriers' own conduction of heat would leave a poor thermoelectric."]}, "run_times": {"this_property": ["Our DFT code, r²SCAN single point with band energies, 4 runs (10 atoms, 504 k-points): from 8 s (bands at 22 k-points) to 20 s (bands at 16 k-points) on 4 vCPUs (Intel Xeon), summing to 58 s.", "Our DFT code, r²SCAN single point with band energies, 3 runs (10 atoms, 504 k-points): from 4 s (bands at 256 k-points) to 6 s (bands at 251 k-points) on 16 vCPUs (AMD EPYC), summing to 16 s.", "Gaussian-process model of a hybrid's correction to the bands, 3 runs: 1 to 2 s each on 4 vCPUs (AMD EPYC), summing to 4 s.", "Our DFT code, HSE06 single point with band energies, 2 runs (10 atoms, 64 k-points, light settings): 78 s (bands at 20 k-points) and 3.2 min (bands at 28 k-points) on 16 vCPUs (AMD EPYC).", "BoltzTraP2, band interpolation and Boltzmann transport (10 atoms, 9 bands, 783 irreducible k-points): 30 s on 4 vCPUs (AMD EPYC).", "BoltzTraP2, band interpolation and search for valleys (10 atoms, 9 bands, 783 irreducible k-points): 25 s on 4 vCPUs (AMD EPYC).", "Together these used 85 vCPU-minutes."]}}